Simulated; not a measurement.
{"formula": "BiTeCl", "space_group": "P6_3mc", "property": "the gap and the moments in a hybrid functional", "method": {"name": "a hybrid functional, starting from the crystal as relaxed in r²SCAN+rVV10", "program": "dft", "settings": {"hybrid": "PBE0"}, "run_in": "PBE0", "as_run": ["The DFT code calculated the crystal as relaxed in r²SCAN+rVV10, with no atom moved, in PBE0, which has 25% exact exchange at every range, with the rest of exchange and correlation from PBE."], "in_general": "Bands and any moments are made self-consistent in the hybrid from the ground state's magnetic order, with atoms held and without spin–orbit coupling. The less a crystal screens, the more exact exchange it needs. In our tests against 125 nonmagnetic solids' measured gaps, HSE06 was mostly nearer where PBE0 gave under 5 eV, which averaged 0.5 too wide. PBE0 was nearer above. Beyond 6.5 eV both fell short. The DFT code gives the levels and the moments, and our own scripts find the band edges among them.", "caveats": ["Spin–orbit coupling, which is left out, may narrow this gap. In our tests on 266 insulators with bismuth, pooled over methods from PBE and r²SCAN to hybrids and G₀W₀, it took 0.45 eV off the gap in the median, and up to 1.7."]}, "notes": ["The DFT code calculated the crystal as relaxed in r²SCAN+rVV10, with no atom moved, in PBE0, which has 25% exact exchange at every range, with the rest of exchange and correlation from PBE."], "structure": {"cell": {"a": 4.257, "c": 12.628}, "sites": [["Bi", "2b", "1/3", "2/3", 0], ["Te", "2b", "1/3", "2/3", 0.3619], ["Cl", "2a", 0, 0, 0.1324]], "relaxed_in": "r²SCAN+rVV10", "starting_structure": "a calculated one from the Materials Project"}, "values": {"band_gap_by_PBE0_in_eV": 2.42}, "notes_on_the_results": {"notes": ["Band gap (PBE0): 2.42 eV, indirect, from a point near k = (0.03, 0.02, 0) to Γ. At their nearest, the two edges' k-points lie 0.09 Å⁻¹ apart. The least direct gap is 2.45 eV, at Γ. Spin–orbit coupling, which is left out, may narrow this gap. In our tests on 266 insulators with bismuth, pooled over methods from PBE and r²SCAN to hybrids and G₀W₀, it took 0.45 eV off the gap in the median, and up to 1.7. r²SCAN+rVV10's own gap is 1.51 eV, and its least direct gap is 1.53 eV. Here k is in the reciprocal axes of the conventional cell."]}, "run_times": {"this_calculation": ["PBE0 single point with band energies (6 atoms, 54 k-points, bands at 2 k-points): 23 s on 16 vCPUs (Intel Xeon)."]}}